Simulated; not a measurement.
{"formula": "Fe2MnGe", "space_group": "F-43m", "property": "plasma frequency and Fermi velocity", "method": {"name": "r²SCAN", "program": "The DFT code and BoltzTraP2 26.3.1", "known_error": "In our tests on 28 metals, its plasma frequencies missed the measured ones by 13% in the median and were mostly too high, most of all in the magnets Fe and FeSn, at 1.7 and 2.6 times the measured."}, "notes": ["BoltzTraP2 interpolated the bands from 145 irreducible k-points. The sums over the Fermi surface are at 300 K, without spin–orbit coupling. The plasma frequency is Drude's, unscreened. All electrons are taken to have one mean free path λ, which isn't calculated. Correlations that make electrons heavier are left out.", "These are the figures of the magnetic order that is given, and can change much with that order.", "The remaining notes are on the crystal's structure and ground state.", "r²SCAN puts the magnetic metals Cr, Fe and Co too low in energy beside many of their compounds, so one that has been made can seem unstable, most of all where that element is among its competing phases.", "r²SCAN can give a metal moments that are too large, or that the real one lacks, and can choose the wrong order."], "caution": "The crystal's structure or ground state is in some doubt; see the notes after the results.", "values": {"plasma_frequency_eV": 5.73, "rms_fermi_velocity_1e5_m_per_s": 5.3, "resistivity_times_mean_free_path_1e-16_ohm_m2": 9.85, "spin_polarisation_of_current_percent": 79}, "structure": {"cell": {"a": 5.868}, "sites": [["Fe", "4a", 0, 0, 0], ["Fe", "4c", 0.25, 0.25, 0.25], ["Mn", "4b", 0.5, 0.5, 0.5], ["Ge", "4d", 0.75, 0.75, 0.75]], "relaxed_in": "r²SCAN", "starting_structure": "a calculated one from the Open Quantum Materials Database"}, "ground_state": {"method": "r²SCAN", "program": "dft", "energy_above_hull_meV_per_atom": 78, "magnetic_order": "ferromagnetic", "kind_of_order_is_decided_in_this_method": false}, "notes_on_the_results": {"notes": ["The mean plasma frequency is 5.42 eV for the majority spin and 1.86 eV for the minority spin, which add in squares. In these sums the two spins have 0.19 and 0.37 states per eV and atom, with root-mean-square velocities of 8.65 and 2.11 × 10⁵ m/s. With one relaxation time, the current's spin polarisation is 79%, in favour of the majority spin.", "The remaining notes are on the crystal's structure and ground state.", "The magnetic order is undecided, since the lowest states are too close to rank with confidence."]}, "run_times": {"this_property": ["r²SCAN single point with band energies, 3 runs (4 atoms, 16×16×16 k-mesh, spin-polarised): from 19 s (bands at 56 k-points) to 36 s (bands at 320 k-points) on 4 vCPUs (AMD EPYC), summing to 77 s.", "BoltzTraP2, band interpolation and Boltzmann transport, 2 runs (4 atoms, 7 bands): 12 s (56 irreducible k-points) and 13 s (145 irreducible k-points) on 4 vCPUs (AMD EPYC).", "Together these used 6.8 vCPU-minutes."]}}